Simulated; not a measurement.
{"formula": "LaZrP2", "space_group": "R-3m", "property": "plasma frequency and Fermi velocity", "method": {"name": "r²SCAN", "program": "The DFT code and BoltzTraP2 26.3.1", "known_error": "In our tests on 28 metals, its plasma frequencies missed the measured ones by 13% in the median and were mostly too high, most of all in the magnets Fe and FeSn, at 1.7 and 2.6 times the measured."}, "notes": ["BoltzTraP2 interpolated the bands from 266 irreducible k-points. The sums over the Fermi surface are at 300 K, without spin–orbit coupling. The plasma frequency is Drude's, unscreened. All electrons are taken to have one mean free path λ, which isn't calculated. Correlations that make electrons heavier are left out."], "values": {"plasma_frequency_eV": 4.52, "rms_fermi_velocity_1e5_m_per_s": 6.68, "resistivity_times_mean_free_path_1e-16_ohm_m2": 16.6, "lowest_plasma_frequency_eV": 4.36, "highest_plasma_frequency_eV": 4.6, "resistivity_times_mean_free_path_along_best_axis_1e-16_ohm_m2": 16.2, "resistivity_times_mean_free_path_along_worst_axis_1e-16_ohm_m2": 17.6}, "structure": {"cell": {"a": 3.953, "c": 19.936}, "sites": [["La", "3a", 0, 0, 0], ["Zr", "3b", 0, 0, 0.5], ["P", "6c", 0, 0, 0.2395]], "relaxed_in": "r²SCAN", "starting_structure": "a calculated one from the Alexandria database"}, "ground_state": {"method": "r²SCAN", "program": "dft", "energy_above_hull_meV_per_atom": 32, "magnetic_order": "none"}, "notes_on_the_results": {"notes": ["The plasma frequency is 4.60 eV in the ab plane and 4.36 along c, with a root mean square of 4.52. On their own k-mesh, these sums have 0.39 states per eV and atom at the Fermi level.", "The resistivity times λ is 16.2 × 10⁻¹⁶ Ω m² in the ab plane and 17.6 along c, with a harmonic mean of 16.6."]}, "run_times": {"this_property": ["r²SCAN single point with band energies, 3 runs (4 atoms, 500 k-points): from 9 s (bands at 98 k-points) to 12 s (bands at 320 k-points) on 4 vCPUs (AMD EPYC), summing to 32 s.", "BoltzTraP2, band interpolation and Boltzmann transport, 2 runs (4 atoms, 3 bands): 6 s (266 irreducible k-points) and 8 s (98 irreducible k-points) on 4 vCPUs (AMD EPYC).", "Together these used 3.1 vCPU-minutes."]}}